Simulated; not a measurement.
{"formula": "Ca2Zn3Al", "space_group": "Cm", "property": "relaxed structure and formation energy", "method": {"name": "r²SCAN", "program": "our DFT code", "known_error": "On alloys and other crystals with few anions or none in our tests, it missed measured formation enthalpies by 0.05 eV per atom and volumes by 1.5% on average. Its competing phases and elements may have used any of our builds. Put on one zero, their energies agreed within 0.13 meV per atom in nine of ten, but about one magnetic run in fifty ended in another state."}, "notes": ["A learned potential took the relaxation's first steps, and DFT finished it. No distortion of lower symmetry was looked for, except any that an order of spins or orbitals brings, so the crystal may be unstable against one.", "The hull is built from a list of measured and predicted phases of these elements, in the same method. Most of those were relaxed by a learned potential and then loosely by DFT, which in a few left the potential's cell as it was.", "The states at the Fermi level are averaged over about 0.1 eV.", "A label such as Ca1 counts that element's sites, in the structure's order.", "The formation energy is relative to fcc Ca, hcp Zn and fcc Al."], "structure": {"cell": {"a": 10.506, "b": 4.49, "c": 7.328, "beta": 132.79}, "sites": [["Ca", "2a", 0, 0, 0], ["Ca", "2a", 0.0974, 0, 0.6027], ["Zn", "2a", 0.3856, 0, 0.5855], ["Zn", "2a", 0.3851, 0, 0.1954], ["Zn", "2a", 0.7118, 0, 0.027], ["Al", "2a", 0.7139, 0, 0.403]], "relaxed_in": "r²SCAN", "before_relaxation": {"source": "a calculated one from the Alexandria database", "space_group": "Cm", "cell": {"a": 10.593, "b": 4.537, "c": 7.367, "beta": 132.8}, "sites": [["Ca", "2a", 0, 0, 0], ["Ca", "2a", 0.0971, 0, 0.6016], ["Zn", "2a", 0.3849, 0, 0.5846], ["Zn", "2a", 0.3857, 0, 0.1943], ["Zn", "2a", 0.7112, 0, 0.025], ["Al", "2a", 0.7133, 0, 0.4037]]}}, "values": {"formation_energy_eV_per_atom": -0.33, "energy_above_hull_meV_per_atom": 0, "cohesive_energy_eV_per_atom": 2.36, "band_gap_eV": 0.0, "states_at_fermi_level_per_eV_per_atom": 0.38, "unenhanced_sommerfeld_coefficient_mJ_per_K2_per_mol_of_atoms": 0.9, "density_g_per_cm3": 3.97, "volume_Å3_per_atom": 21.14, "magnetic_order": "none", "dimensions_of_bonding": 3, "is_polar": true, "nearest_neighbours_Å": {"Zn–Al": 2.61, "Zn–Zn": 2.61, "Ca–Zn": 3.07}, "neighbours": {"Ca1": "9 Zn at 3.07 to 3.35 Å, 3 Al (2 at 3.13 and 1 at 3.21 Å) and 4 Ca (1 at 3.68, 1 at 3.80 and 2 at 3.83 Å)", "Ca2": "9 Zn at 3.10 to 3.33 Å, 3 Al (1 at 3.22 and 2 at 3.33 Å) and 4 Ca (1 at 3.68, 1 at 3.80 and 2 at 3.83 Å)", "Zn1": "2 Al at 2.61 Å, 2 Zn at 2.67 and 2.85 Å and 6 Ca at 3.10 to 3.35 Å", "Zn2": "3 Zn (2 at 2.61 and 1 at 2.85 Å), 1 Al at 2.67 Å and 6 Ca at 3.14 to 3.30 Å", "Zn3": "3 Zn (2 at 2.61 and 1 at 2.67 Å), 1 Al at 2.74 Å and 6 Ca at 3.07 to 3.33 Å", "Al": "4 Zn (2 at 2.61, 1 at 2.67 and 1 at 2.74 Å) and 6 Ca at 3.13 to 3.33 Å"}, "lowest_mixture_of_other_formulas": [{"formula": "CaZn2", "space_group": "Imma", "share_of_atoms": 0.5, "formation_energy_eV_per_atom": -0.318, "structure_is_from": "the Materials Project"}, {"formula": "CaZnAl", "space_group": "Imm2", "share_of_atoms": 0.5, "formation_energy_eV_per_atom": -0.342, "structure_is_by_analogy": true}], "energy_above_that_mixture_meV_per_atom": 0}, "repeats": [{"of": "relaxation and ground state", "report": ["VASP relaxed Ca₂Zn₃Al again in r²SCAN, from our DFT code's structure but with its own starting spins, with VASP's own PAW files and energies of the elements. Our DFT code's values are in brackets.", "It has space group Cm, with a = 10.506 Å (10.506 Å), b = 4.490 Å (4.490 Å), c = 7.331 Å (7.328 Å), β = 132.90° (132.79°), and no atom shifted by more than 0.004 Å within the cell.", "Formation energy: −0.333 eV per atom (−0.330).", "Volume: 21.11 Å³ per atom (21.14).", "Gap: 0.00 eV (0.00)."], "run_times": {"this_calculation": ["The learned potential PET-OMat, finite-difference Hessian to precondition DFT's relaxation, 2 runs (6 atoms): 9 to 11 s each on 4 vCPUs (AMD EPYC)."]}}], "notes_on_the_results": {"notes": ["Another structure of this formula, one built by analogy with a form of Ca₂Ag₃Al, in space group P6_3/mmc, lies 1 meV per atom below the crystal, which counts as a tie, and its volume is about 6% smaller.", "The relaxed crystal is itself among the listed phases, one built by analogy with a form of Ca₂Zn₃Ga.", "No lower state came from starting with parallel or opposed spins."]}, "run_times": {"relaxation_and_ground_state": ["The learned potential PET-MAD, first guess at the structure, which DFT may not use (6 atoms): 10 s on 4 vCPUs (AMD EPYC).", "Our DFT code, r²SCAN single point, 7 runs (6 atoms): from 9 s (256 k-points, light settings) to 24 s (768 k-points) on 4 vCPUs (AMD EPYC), summing to 2.1 min.", "Our DFT code, r²SCAN single point, 4 runs (12 atoms, 128 k-points, spin-polarised, light settings): 9 to 13 s each on 16 vCPUs (AMD EPYC), summing to 44 s.", "Our DFT code, r²SCAN relaxation (6 atoms, 320 k-points, 6 steps): 9 s on 16 vCPUs (AMD EPYC).", "Our DFT code, r²SCAN single point with band energies (6 atoms, 360 k-points, bands at 468 k-points): 13 s on 16 vCPUs (AMD EPYC).", "Together these used 27 vCPU-minutes."]}}